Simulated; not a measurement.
{"film": "amorphous In–Ga–Zn oxide (In:Ga:Zn = 1:4:1)", "defect": "an oxygen vacancy", "method": "Plane-wave PAW DFT in VASP 6.6.1, with the potentials In_d, Ga_d_GW, Zn, O and H, at 450 eV, in a periodic amorphous cell of about 72 metal atoms, made self-consistent at the one k-point (¼, ¼, ¼). Each run begins with a rough one in PBEsol, which in a charged cell gives a BRMIX warning, as it starts from neutral atoms. Every run is a single point at a structure that r²SCAN relaxed in our DFT code, in a cell that a learned potential had quenched. A defect's structure is a minimum from a search about one site. It needn't be the lowest there, nor its charge the stable one. The cell has one defect for about 100 O, and a uniform background cancels any charge. Its O are matched to the perfect film's by the least movement, which also names any vacant site, and a distance from the defect is from the nearest of that site and its H. r²SCAN and LAK are meta-GGAs, and HSE06 is a screened hybrid. A shift is a core electron's binding energy, as XPS sees it, less its element's mean in the perfect cell. An initial-state shift has no hole, and is that of the depth of r²SCAN's 1s level, for the metals too. A shift with the hole comes from the cost in total energy of taking an electron from one atom's O 1s, In 3d, Ga 2p or Zn 2p shell and out of the cell, while the valence electrons relax, without spin, and the atoms and the other core electrons are held. That cost less the 1s level's depth is set against its mean over eight O, or two atoms of that metal, drawn at random from the perfect cell, and the difference is added to the initial-state shift. A defect's cell is aligned with the perfect one on the levels of the half of the atoms that lie furthest from the defect. The atoms described are any hydroxyl's O, the nearest metal to any H on metal and, where electrons are trapped, the nearby metal or pair of metals whose spheres gain most s electrons in r²SCAN. Beside an H, those must also match the metals that hold the electrons in our DFT code. If that leaves no O or no metal, the most changed one is added, which is that within 4 Å whose 1s level the defect moves most, up or down. In, Ga and Zn count as bonded to O within 2.65, 2.35 and 2.5 Å, and to H within 2.45, 2.2 and 2.25, and H to O within 1.3.", "film's_making": "The film is modelled by 8 cubic, periodic and stoichiometric cells of 174 atoms, with no surface and no hydrogen of their own. A learned potential cooled each from a melt, at 10 K/ps from 1,900 to 700 K, at no pressure. r²SCAN relaxed the cells to zero pressure, though a cube keeps a shear stress of about 1 GPa, and aged them: it put a vacancy (neutral, and +2) or a proton at each O, or a hydride beside each metal atom, relaxed, undid that and relaxed again, and kept any form that was over 0.04 eV lower with no O–O or metal–metal bond. A wider search can still find lower ones. A sputtered or ALD film isn't made so, and its structure may differ.", "known_errors": "An initial-state shift can have the wrong sign beside a defect: in our first 450 or so defects, r²SCAN's hole added 0.4 to 1.0 eV at a hydroxyl, and took 0.3 to 1.0 eV from a metal with trapped electrons, 0.2 ± 0.1 from a hydride's metal and 0.1 ± 0.2 from an O beside a vacancy. Beside a charged defect that was alone, with no free carriers, the shifts would be roughly 0.2 eV higher for each positive charge and lower for each negative one, which can be 100% of them, and that isn't added. The few drawn atoms leave the zero of the shifts with a hole unsure by about 0.04 eV, or 8% of a shift of 0.5 eV. In five defects' cells, a cutoff of 600 eV or four k-points moved r²SCAN's shifts by at most 0.01 eV, or 2% of their mean size. Between gases, such shifts were within about 5% of those of PySCF with all electrons, though each metal had only two or three gases. No larger cell was tried, and no second code has repeated a film.", "lab_check": "Against hydroxyls' measured O 1s shifts in eight crystalline hydroxides and oxyhydroxides, r²SCAN's were 14% (0.16 eV) off on average, mostly too small, which passes our bar of 25%. LAK's and HSE06's were 12% off. In amorphous InGaZnO₄, ZnGa₂O₄ and ZnAl₂O₄, seven separations of O 1s from a metal's line, less the same in that metal's own oxide, were 92% (0.23 eV) off in r²SCAN, which misses that bar, though the sources themselves scatter by 0.1 to 0.3 eV. The shifts of metal–metal bonds in GaSe and InSe had the right sign and were 33% too small, but are too few for a test. No shift at a vacancy or a hydride was checked.", "series": "XPS shifts: oxygen vacancies in amorphous In–Ga–Zn oxide (In:Ga:Zn = 1:4:1)", "cell": {"name": "cell 1, site 158", "atoms_with_no_defect": "In12 Ga48 Zn12 O102", "side_Å": 12.91, "film's_density_g/cm³": 5.53}, "charge": "0", "metals_about_the_vacant_site_in_the_perfect_film": "InGa2", "atoms_within_4_Å_of_the_defect_or_described_below,_by_their_numbers_in_this_cell,_xyz_in_Å": "the vacant site: 0.00 0.00 0.00; Ga 25: 1.16 0.32 -0.53; Ga 55: -1.42 -0.26 -0.82; O 115: -1.97 -0.97 1.11; In 1: -0.62 -0.08 2.47; O 146: 2.51 -0.37 0.63; O 85: 2.16 1.96 -0.07; O 82: -0.50 2.86 0.37; O 141: 1.79 0.33 -2.33; O 145: 0.97 1.27 2.56; O 132: -2.86 1.01 -0.26; O 110: -1.95 -2.02 -1.34; Ga 45: 1.08 2.64 1.30; O 113: -1.83 0.54 -2.58; O 83: 0.65 -1.71 2.68; O 172: 0.82 -2.69 -1.72; Ga 53: -2.23 2.42 0.78; Ga 51: 2.31 -1.67 1.87; O 134: -2.14 1.45 2.40; Ga 16: 1.78 -1.50 -2.83; Ga 36: -3.67 0.00 1.32; O 159: -0.03 -1.37 -3.71", "atoms": [{"line": "O 1s of atom 141", "is": "the most changed O within 4 Å", "neighbours_(and_how_many_O_each_metal_has)": "Ga at 1.84 Å (4 O), Ga at 1.90 Å (5 O), Ga at 1.91 Å (3 O)", "from_the_defect_Å": 2.96, "in_the_perfect_film": "Ga at 1.85 Å (4 O), Ga at 1.85 Å (4 O), Ga at 1.92 Å (5 O)", "moved_from_there_Å": 0.03, "initial-state_shift_in_r²SCAN_eV": 0.22, "of_which_the_change_from_the_perfect_film_eV": -0.31, "shift_with_the_hole_eV": {"r²SCAN": 0.28, "LAK": 0.27, "HSE06": 0.27}}, {"line": "Ga 2p of atom 25", "is": "a metal with a share of the trapped electrons", "neighbours": "O at 1.90, 1.91 and 1.98 Å; nearest metal Ga at 2.67 Å", "from_the_defect_Å": 1.31, "in_the_perfect_film": "O at 1.83, 1.84, 1.85 and 1.87 Å; nearest metal Ga at 3.00 Å", "moved_from_there_Å": 0.59, "s_electrons_gained_in_r²SCAN": 0.12, "initial-state_shift_in_r²SCAN_eV": 0.37, "of_which_the_change_from_the_perfect_film_eV": 0.17, "shift_with_the_hole_eV": {"r²SCAN": -0.06, "LAK": -0.04, "HSE06": -0.07}}, {"line": "Ga 2p of atom 55", "is": "a metal with a share of the trapped electrons", "neighbours": "O at 1.91, 1.98, 2.00 and 2.13 Å; nearest metal Ga at 2.67 Å", "from_the_defect_Å": 1.66, "in_the_perfect_film": "O at 1.87, 1.87, 1.95, 1.95 and 2.15 Å; nearest metal Ga at 3.06 Å", "moved_from_there_Å": 0.22, "s_electrons_gained_in_r²SCAN": 0.06, "initial-state_shift_in_r²SCAN_eV": 0.2, "of_which_the_change_from_the_perfect_film_eV": 0.23, "shift_with_the_hole_eV": {"r²SCAN": -0.24, "LAK": -0.23, "HSE06": -0.25}}], "other_atoms_within_4_Å": {"columns": "the atom (and its neighbours), its distance from the defect in Å, its initial-state shift in r²SCAN, and the change in that from the perfect film, in eV", "rows": ["O 115 (In2Ga2) 2.46 0.03 0.28", "In 1 (5 O, was 6 O) 2.55 0.09 0.36", "O 146 (Ga2Zn) 2.61 -0.19 -0.21", "O 85 (Ga3Zn) 2.92 0.50 0.10", "O 82 (Ga2Zn) 2.92 0.29 0.06", "O 145 (InGa2) 3.01 -0.30 0.15", "O 132 (InGa3) 3.05 0.13 -0.01", "O 110 (InGa2) 3.11 -0.34 -0.06", "Ga 45 (4 O) 3.13 0.03 0.04", "O 113 (InGa2) 3.21 0.09 -0.10", "O 83 (InGa2) 3.24 0.10 0.11", "O 172 (Ga3) 3.30 -0.76 0.01", "Ga 53 (4 O) 3.38 -0.03 0.07", "Ga 51 (4 O) 3.41 -0.38 -0.07", "O 134 (InGa2) 3.53 0.28 0.14", "Ga 16 (5 O) 3.67 -0.47 -0.05", "Ga 36 (5 O) 3.90 -0.02 0.13", "O 159 (Ga3) 3.96 -0.41 -0.07"]}, "initial-state_shifts_in_r²SCAN_of_the_cell's_101_O": {"mean_change_from_the_perfect_film_of_the_13_within_4_Å_eV": 0.01, "greatest_eV": {"here": 1.32, "at_the_same_sites_in_the_perfect_film": 1.32}, "number_over_+0.8_eV": {"here": 2, "at_the_same_sites_in_the_perfect_film": 2}}, "mean_seconds_for_one_hole_on_16_vCPUs,_with_the_last_two_starting_from_r²SCAN's_orbitals": {"the start in PBEsol": 321, "r²SCAN": 484, "LAK": 446, "HSE06": 2996}, "run_times": ["r²SCAN ground state, with core levels and field gradients, in VASP, 2 runs (173 to 174 atoms): 448 to 453 s each on 16 vCPUs (AMD EPYC).", "single points with a core hole in r²SCAN, then LAK, then HSE06, in VASP, 3 runs (173 atoms): 3,567 to 5,575 s each on 16 vCPUs (AMD EPYC, Intel Xeon).", "LAK ground state, with core levels and field gradients, in VASP (173 atoms): 911 s on 16 vCPUs (AMD EPYC).", "HSE06 ground state, with core levels and field gradients, in VASP (173 atoms): 3,739 s on 16 vCPUs (AMD EPYC)."]}